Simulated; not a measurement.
{"formula": "PdSe2S2", "space_group": "P-1", "property": "band gap", "method": {"name": "HSE06, without phonons or spin–orbit coupling", "program": "dft", "known_error": "In our tests HSE06 closed several narrow gaps, of up to 0.3 eV, and an optical one of 0.75 eV. A zero can also be false where the real crystal has a lower symmetry."}, "notes": ["The calculation keeps the crystal's symmetry, so it could miss a gap that needs orbitals or charges to order, or atoms to pair."], "structure": {"cell": {"a": 3.921, "b": 4.903, "c": 5.734, "alpha": 102, "beta": 100.29, "gamma": 92.47}, "sites": [["Pd", "1a", 0, 0, 0], ["Se", "2i", 0.4523, 0.6455, 0.8628], ["S", "2i", 0.1211, 0.8765, 0.3866]], "relaxed_in": "r²SCAN", "starting_structure": "a calculated one from the Alexandria database"}, "values": {"band_gap_eV": 0.0}, "ground_state": {"method": "r²SCAN", "program": "dft", "energy_above_hull_meV_per_atom": 94, "band_gap_eV": 0.0, "magnetic_order": "none"}, "run_times": {"this_property": ["HSE06 single point with band energies (5 atoms, 144 k-points, bands at 14 k-points): 18 s on 16 vCPUs (AMD EPYC).", "HSE06 single point (5 atoms, 144 k-points): 17 s on 16 vCPUs (AMD EPYC).", "Together these used 9.3 vCPU-minutes."]}}